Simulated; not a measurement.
{"formula": "HfTe2", "space_group": "P-3m1", "property": "sound speeds, the Debye temperature, and rough estimates of the thermal conductivity", "method": {"name": "Christoffel's equation for sound, starting from the crystal as relaxed in optB88-vdW", "program": "VASP 6.6.1", "run_in": "optB88-vdW", "by_quantity": ["Debye temperature, longitudinal speed of sound, transverse speed of sound: optB88-vdW, from the elastic constants"], "in_general": "The elastic constants, from strained cells in the ground state's own method, give the speeds and the Debye temperature. Cahill's model gives the conductivity of a glass, and Slack's formula a rough one for the crystal, with no scattering calculated and the anharmonicity guessed from Poisson's ratio. In our test on 51 measured crystals, with r²SCAN's elastic constants, Slack's was typically off by a factor of 2.6, either way. The ground state's own program gives the stresses. Our own scripts fit the elastic constants to them, and apply the published formulas."}, "values": {"longitudinal_sound_speed_of_a_polycrystal_in_km/s": 2.61, "shear_sound_speed_of_a_polycrystal_in_km/s": 1.59, "Debye_mean_of_the_sound_speeds_in_km/s": 1.7, "highest_sound_speed_in_any_direction_in_km/s": 3.12, "lowest_sound_speed_in_any_direction_in_km/s": 1.27, "acoustic_impedance_of_a_polycrystal_in_MRayl": 20.3, "Debye_temperature_from_the_elastic_constants_in_K": 161, "least_lattice_thermal_conductivity_at_300_K_by_Cahill's_model_in_W/(m_K)": 0.32, "lattice_thermal_conductivity_at_300_K_by_Slack's_formula_in_W/(m_K)": null}, "structure": {"cell": {"a": 3.982, "c": 6.763}, "sites": [["Hf", "1a", 0, 0, 0], ["Te", "2d", "1/3", "2/3", 0.261]], "relaxed_in": "optB88-vdW", "starting_structure": "a calculated one from the Materials Project"}, "notes_on_the_results": {"notes": ["Sound, from the elastic constants by VASP's optB88-vdW: in a polycrystal 2.61 km/s lengthwise and 1.59 in shear, from a bulk modulus of 27.0 GPa, a shear modulus of 19.5 GPa and a density of 7.76 g/cm³. Its acoustic impedance is 20.3 MRayl.", "The three waves' speeds in km/s are 3.10, 2.00 and 1.27 along a; 2.15, 1.32 and 1.32 along c. Over all directions they range from 1.27 to 3.12.", "Debye temperature: 161 K, from a mean speed of 1.70 km/s, which is over the single crystal's directions and weights the slowest waves most.", "Cahill's model gives 0.32 W/(m K) at 300 K for the conductivity that its lattice would have as a glass, which is roughly the least that it could have.", "In optB88-vdW it is a metal, whose electrons carry and scatter heat, so Slack's estimate is left out."]}, "run_times": {"this_calculation": ["The learned potential PET-OMat, finite-difference Hessian to precondition DFT's relaxation, 4 runs (3 atoms): 9 to 10 s each on 4 vCPUs (AMD EPYC), summing to 37 s.", "VASP, optB88-vdW relaxation in a fixed cell for the elastic constants, 4 runs (3 atoms, 3,971 k-points, 3 steps): 7.8 to 11 min each on 16 vCPUs, summing to 38 min.", "Together these used 10 vCPU-hours."]}}